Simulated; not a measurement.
{"formula": "C22H24CuN6O10", "space_group": "P-1", "property": "relaxed structure and formation energy", "method": {"name": "r²SCAN+rVV10", "program": "dft", "known_error": "On molecular and organic crystals with hydrogen in our tests, none with a Hubbard U, it put 14 formation energies 0.1 eV per atom below their measured enthalpies, and made volumes 5% too small, on average. Its competing phases and elements may have used one too. Put on one zero, their energies agreed within 0.13 meV per atom in nine of ten, but about one magnetic run in fifty ended in another state."}, "notes": ["The hull is built from a list of measured and predicted phases of these elements, in the same method. Most of those were relaxed by a learned potential and then loosely by DFT, which in a few left the potential's cell as it was.", "In our tests the cohesive energies of 22 transition metals missed by 0.4 eV per atom on average, and a compound carries its elements' errors in proportion.", "The formation energy leaves out zero-point energy, which matters with so much hydrogen, and in our tests those of compounds rich in N–H bonds lay 0.06 to 0.19 eV per atom below their measured enthalpies.", "An organic compound can lie far above the hull and still keep, since its bonds change only over high barriers.", "The groups are judged by their atoms' distances, and leave out bonds to metals.", "A label such as N1 counts that element's sites, in the structure's order.", "The formation energy is relative to N₂ molecules, H₂ molecules, fcc Cu, graphite and O₂ molecules.", "Our list of phases has no other structure of this formula, so none was compared.", "r²SCAN binds monovalent Cu in oxides too weakly against divalent Cu and the metal, by about 0.1 eV for each Cu atom in our test against measurement. So it makes Cu₂O unstable against CuO and Cu, though the real one is stable.", "Without a U, the gap in r²SCAN+rVV10 of a compound with moments on an open d shell can be several times too narrow.", "r²SCAN+rVV10 can choose the wrong magnetic order, or give one to a crystal that really has none."], "caution": "Some of these results are doubtful; see the notes after them.", "values": {"formation_energy_eV_per_atom": -0.396, "energy_above_hull_meV_per_atom": 180, "cohesive_energy_eV_per_atom": 4.95, "band_gap_eV": 1.9, "gap_is_direct": false, "least_direct_gap_eV": 2.03, "density_g_per_cm3": 1.68, "volume_Å3_per_atom": 9.37, "magnetic_order": "ferromagnetic", "kind_of_order_is_decided_in_this_method": false, "net_moment_μB_per_formula_unit": 1.0, "covalent_groups_of_non_metals_per_formula_unit": {"C4H7N2": 2, "C7H3NO4": 2, "H2O": 2}, "dimensions_of_bonding": 1, "is_polar": false, "nearest_neighbours_Å": {"H–O": 0.98, "N–H": 1.04, "H–C": 1.08, "C–O": 1.23, "N–C": 1.33, "C–C": 1.37, "Cu–O": 1.96}, "neighbours": {"N1 and N3": "1 H at 1.04 to 1.05 Å and 2 C at 1.33 to 1.38 Å (C–N–C 109 to 110°)", "N2": "2 C at 1.33 and 1.34 Å (121° apart) and 1 Cu at 1.97 Å", "H1 and H9": "1 N at 1.04 to 1.05 Å, facing 1 O at 1.64 to 1.67 Å (N–H···O 170 to 176°)", "H2, H3, H4, H5, H6, H7, H8 and H11": "1 C at 1.08 to 1.09 Å", "H10 and H12": "1 O at 0.98 Å, facing 1 O at 1.72 to 1.74 Å (O–H···O 163 to 179°)", "Cu": "4 O (2 at 1.96 and 2 at 2.44 Å) and 2 N at 1.97 Å [CuO₄N₂ octahedron, uneven bonds, angles 82 to 98°]", "C1": "3 H at 1.09 Å and 1 C at 1.48 Å", "C2 and C8": "2 C at 1.37 to 1.51 Å and 1 N at 1.34 to 1.38 Å", "C3 and C4": "1 H at 1.08 Å, 1 C at 1.37 to 1.39 Å and 1 N at 1.33 to 1.38 Å (C–C–N 107 to 122°)", "C5": "1 H at 1.08 Å and 2 N at 1.33 Å (N–C–N 108°)", "C6 and C10": "1 H at 1.08 to 1.09 Å and 2 C at 1.39 to 1.40 Å (C–C–C 118 to 120°)", "C7 and C9": "2 O at 1.23 to 1.28 Å (125° apart) and 1 C at 1.51 Å", "C11": "3 C (1 at 1.39, 1 at 1.40 and 1 at 1.51 Å)", "O1": "1 C at 1.25 Å and 1 Cu at 2.44 Å (C–O–Cu 145°)", "O2": "1 C at 1.28 Å and 1 Cu at 1.96 Å (C–O–Cu 115°)", "O3 and O5": "1 C at 1.23 to 1.26 Å", "O4": "2 H at 0.98 Å (104° apart)"}, "lowest_mixture_of_other_formulas": [{"formula": "(NH4)4(CO3)(HCO3)2·H2O", "space_group": "Fmm2", "share_of_atoms": 0.294, "formation_energy_eV_per_atom": -0.915, "structure_is_from": "the Materials Project"}, {"formula": "C", "share_of_atoms": 0.294}, {"formula": "NH4CH2O2N", "space_group": "Ibam", "share_of_atoms": 0.262, "formation_energy_eV_per_atom": -0.731, "structure_is_from": "the Materials Project"}, {"formula": "(NH4)2CO3·H2O", "space_group": "Pnma", "share_of_atoms": 0.135, "formation_energy_eV_per_atom": -0.855, "structure_is_from": "OQMD"}, {"formula": "Cu", "share_of_atoms": 0.016}], "energy_above_that_mixture_meV_per_atom": 180}, "structure": {"cell": {"a": 6.942, "b": 8.11, "c": 10.797, "alpha": 90.95, "beta": 94.06, "gamma": 103.02}, "sites": [["N", "2i", 0.0167, 0.3498, 0.2904], ["N", "2i", 0.1834, 0.8667, 0.0694], ["N", "2i", 0.206, 0.5667, 0.3874], ["H", "2i", 0.0364, 0.7723, 0.7483], ["H", "2i", 0.027, 0.634, 1.0034], ["H", "2i", 0.0779, 0.8285, 0.4803], ["H", "2i", 0.0395, 0.8702, 0.3214], ["H", "2i", 0.162, 0.2295, 0.5962], ["H", "2i", 0.2454, 0.5554, 0.7389], ["H", "2i", 0.3133, 0.3417, 0.3571], ["H", "2i", 0.3007, 0.4874, 0.0739], ["H", "2i", 0.3289, 0.6467, 0.4362], ["H", "2i", 0.4302, 0.1318, 0.5438], ["H", "2i", 0.3918, 0.3375, 0.8178], ["H", "2i", 0.4526, 0.8416, 0.5741], ["Cu", "1a", 0, 0, 0], ["C", "2i", -0.0055, 0.7785, 0.393], ["C", "2i", 0.0275, 0.6097, 0.3591], ["C", "2i", 0.0927, 0.5291, 0.7021], ["C", "2i", 0.1651, 0.7009, 0.0517], ["C", "2i", 0.1968, 0.4097, 0.345], ["C", "2i", 0.3164, 0.6224, 0.0902], ["C", "2i", 0.3126, 0.0033, 0.7552], ["C", "2i", 0.3493, 0.9631, 0.1269], ["C", "2i", 0.3553, 0.1505, 0.1293], ["C", "2i", 0.4873, 0.7202, 0.1515], ["C", "2i", 0.5048, 0.8933, 0.1728], ["O", "2i", 0.158, 0.9594, 0.811], ["O", "2i", 0.2061, 0.1911, 0.0707], ["O", "2i", 0.3245, 0.9767, 0.6412], ["O", "2i", 0.4879, 0.2194, 0.4865], ["O", "2i", 0.4981, 0.2508, 0.183]], "relaxed_in": "r²SCAN+rVV10", "before_relaxation": {"source": "a measured one from the Crystallography Open Database", "space_group": "P-1", "cell": {"a": 6.866, "b": 8.172, "c": 11.354, "alpha": 95.23, "beta": 91.73, "gamma": 102.11}, "sites": [["N", "2i", 0.0015, 0.3505, 0.2983], ["N", "2i", 0.183, 0.8667, 0.0599], ["N", "2i", 0.2021, 0.5614, 0.389], ["H", "2i", 0.0483, 0.7497, 0.7337], ["H", "2i", 0.0519, 0.6368, 0.9998], ["H", "2i", 0.0641, 0.8311, 0.4671], ["H", "2i", 0.1093, 0.8653, 0.336], ["H", "2i", 0.1117, 0.1926, 0.6286], ["H", "2i", 0.2176, 0.5205, 0.7303], ["H", "2i", 0.2715, 0.3344, 0.3627], ["H", "2i", 0.2924, 0.5046, 0.0697], ["H", "2i", 0.3065, 0.622, 0.4272], ["H", "2i", 0.429, 0.157, 0.54], ["H", "2i", 0.4295, 0.3317, 0.8237], ["H", "2i", 0.479, 0.826, 0.5617], ["Cu", "1a", 0, 0, 0], ["C", "2i", 0.0233, 0.7961, 0.3855], ["C", "2i", 0.0358, 0.6179, 0.3575], ["C", "2i", 0.0902, 0.5179, 0.6989], ["C", "2i", 0.1647, 0.701, 0.0419], ["C", "2i", 0.1788, 0.4007, 0.3523], ["C", "2i", 0.3072, 0.6206, 0.0836], ["C", "2i", 0.3264, 0.0064, 0.7587], ["C", "2i", 0.3455, 0.9623, 0.1199], ["C", "2i", 0.3503, 0.1495, 0.1278], ["C", "2i", 0.4723, 0.7188, 0.1468], ["C", "2i", 0.4934, 0.8916, 0.1668], ["O", "2i", 0.1691, 0.9607, 0.8095], ["O", "2i", 0.2048, 0.1892, 0.0723], ["O", "2i", 0.3477, 0.985, 0.6499], ["O", "2i", 0.4767, 0.2232, 0.493], ["O", "2i", 0.4876, 0.2489, 0.1841]]}}, "measured": ["Measured at an unlisted temperature: a = 6.866 Å, b = 8.172 Å, c = 11.354 Å, α = 95.23°, β = 91.73° and γ = 102.11° (Inorganica Chimica Acta, 2014; COD 1543959). The relaxed volume is 4.7% smaller. In the measured cell, the relaxed fractional coordinates put every atom but H within 0.25 Å of its measured place, and every H within 0.58 Å. A measured place of H is often rough, above all where it was found with X-rays, which hardly see H and put it too near the atom that it is bonded to."], "notes_on_the_results": {"notes": ["DFT reaches this structure both by itself and after a learned potential has taken the relaxation's first steps. No distortion of lower symmetry was looked for, except any that an order of spins or orbitals brings, so the crystal may be unstable against one.", "Another state ties with parallel spins, which are shown by convention.", "The lowest orders that were compared lie within 1 meV per magnetic atom of each other, so in this method the crystal would order only below about 10 K, if at all, unless other pairs of spins couple more strongly.", "The strongest bonds, judged by their lengths, form chains and separate C₄H₇N₂ and H₂O groups, and the shortest contact between those is H–O at 1.64 Å. Between atoms other than H it is N–O at 2.69 Å.", "The magnetic order is undecided, since the lowest states are too close to rank with confidence.", "The band gap runs from the top of the valence bands at the zone-boundary point k = (0.5, 0, 0) in the majority spin to the bottom of the conduction bands at the zone-boundary point k = (0, 0.5, 0) in the other. The least direct gap within one spin lies at the zone-boundary point k = (0.5, −0.5, 0). Here k is in the reciprocal axes of the conventional cell."]}, "run_times": {"relaxation_and_ground_state": ["The learned potential PET-MAD, first guess at the structure, which DFT may not use (63 atoms): 1.7 min on 4 vCPUs (AMD EPYC).", "r²SCAN+rVV10 single point, 24 runs: from 11 s (63 atoms, 18 k-points, light settings) to 61 s (126 atoms, 32 k-points, spin-polarised, light settings) on 16 vCPUs (AMD EPYC), summing to 11 min.", "r²SCAN+rVV10 relaxation, 7 runs (spin-polarised): from 10 s (63 atoms, 12 k-points, 2 steps) to 4.1 min (126 atoms, 12 k-points, 18 steps) on 16 vCPUs (AMD EPYC), summing to 9.8 min.", "r²SCAN+rVV10 single point with band energies, 3 runs (63 atoms, 72 k-points, spin-polarised): from 45 s (bands at 15 k-points) to 87 s (bands at 97 k-points) on 16 vCPUs (AMD EPYC), summing to 3.3 min.", "Together these used 6.5 vCPU-hours."]}}